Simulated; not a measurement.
{"material": "amorphous Hf₄₁Si₃₂Al₂₇ oxide", "nominal_atomic_percent": {"Al": 9.42, "Hf": 14.31, "O": 65.1, "Si": 11.17}, "how_its_cells_were_made": "The learned potential PET-MAD-S 1.6 cooled 6 melts of about 101 atoms (starting temperature 4200 to 4500 K) at 92 to 98 K/ps, with its pressure corrected to DFT's, to 45% of their starting temperature, and then to 300 K in a few ps. VASP, in r²SCAN+rVV10 without spin, then relaxed each glass's atoms and volume at 0 K. Springs kept the hot anions from pairing. So fast a quench leaves more disorder than a real glass has, and the composition may really crystallise or unmix.", "cell": "Number 5 of 6. One cell's values scatter about the glass's.", "atoms_in_the_cell": {"Al": 10, "Hf": 15, "O": 67, "Si": 11}, "structure": {"method": "A learned potential's quench, last relaxed in r²SCAN+rVV10 by our DFT code.", "cubic_cell_side_angstrom": 10.855, "positions_angstrom": {"Al": [[2.09, 4.13, 9.4], [6.9, 9.97, 0.09], [6.08, 10.44, 3.7], [9.23, 4.92, 1.1], [7.37, 1.39, 5.71], [4.07, 10.3, 9.47], [3.49, 0.47, 2.13], [1.48, 4.48, 1.49], [4.8, 8.43, 1.35], [8.85, 1.27, 2.89]], "Hf": [[2.69, 7.09, 9.86], [3.51, 5.09, 3.68], [10.07, 9.8, 0.98], [10.73, 2.12, 10.45], [5.28, 7.45, 5.04], [3.63, 1.44, 4.88], [2.17, 7.98, 2.41], [0.78, 9.68, 9.02], [2.13, 6.63, 6.76], [0.3, 0.76, 6.52], [6.04, 8.07, 8.63], [0.28, 5.56, 3.96], [7.55, 2.16, 0.1], [5.49, 3.79, 5.81], [7.54, 7.38, 2.02]], "O": [[1.79, 5.32, 10.69], [9.97, 4.15, 4.8], [3.73, 3.41, 4.87], [9.25, 8.61, 5.27], [4.43, 7.03, 9.06], [8.47, 6.31, 6.32], [7.61, 0.53, 4.09], [5.57, 1.72, 5.56], [0.9, 2.94, 8.99], [7.68, 5.16, 2.0], [5.25, 9.37, 10.59], [8.15, 9.03, 0.94], [9.92, 6.31, 8.76], [6.1, 9.12, 2.54], [7.43, 9.9, 9.24], [2.64, 9.36, 9.86], [7.11, 7.3, 4.17], [3.87, 1.59, 0.89], [0.77, 8.58, 1.23], [5.75, 4.32, 3.62], [4.75, 0.69, 3.35], [10.64, 4.95, 2.03], [6.32, 2.64, 9.49], [9.43, 1.83, 6.11], [3.5, 8.16, 6.12], [5.36, 9.62, 5.2], [3.46, 9.59, 2.05], [7.63, 7.24, 9.37], [5.98, 7.08, 1.07], [6.23, 7.64, 6.8], [4.69, 5.64, 5.59], [8.73, 1.3, 9.46], [4.2, 1.1, 9.03], [1.46, 7.86, 8.26], [0.36, 0.1, 10.57], [9.36, 6.61, 3.68], [3.22, 10.83, 6.1], [7.41, 0.49, 7.16], [4.7, 3.38, 7.57], [1.48, 0.28, 7.96], [0.78, 7.93, 4.02], [4.07, 7.11, 3.42], [2.26, 1.19, 3.18], [7.54, 3.28, 5.72], [0.15, 6.26, 6.35], [2.1, 5.65, 5.01], [5.82, 3.45, 1.08], [3.42, 4.14, 1.75], [9.18, 3.52, 0.07], [9.09, 6.59, 0.5], [1.1, 2.87, 0.84], [9.24, 0.89, 1.2], [3.38, 7.42, 0.83], [9.99, 8.64, 9.96], [1.47, 3.73, 3.38], [1.9, 5.97, 2.54], [6.61, 0.63, 0.79], [10.41, 1.73, 3.48], [1.46, 1.99, 5.35], [7.76, 2.67, 2.44], [9.84, 10.45, 7.87], [9.5, 4.2, 7.36], [2.47, 5.38, 8.2], [9.92, 9.8, 3.01], [4.75, 9.65, 7.92], [3.83, 3.49, 10.02], [0.45, 10.17, 5.27]], "Si": [[8.36, 0.11, 8.38], [9.74, 5.8, 7.25], [8.56, 7.18, 4.95], [4.82, 2.55, 8.94], [10.53, 9.11, 4.35], [1.04, 2.21, 3.75], [4.2, 9.63, 6.4], [9.15, 7.24, 9.85], [9.17, 3.43, 5.97], [6.72, 3.92, 2.42], [4.21, 3.14, 0.78]]}}, "density": {"method": "The volume that VASP's r²SCAN+rVV10 gave after the learned potential's quench.", "known_error": "It was 4% from the measured density (root mean square) in 45 oxide glasses and dense films.", "g_per_cm3": 5.62}, "thermal_conductivity": {"method": "Calculated by the harmonic theory of Allen and Feldman, in r²SCAN+rVV10 without spin, by our plane-wave PAW DFT code. That relaxed the cell's atoms again at its volume, to 0.003 eV/Å, and found its force constants by perturbation theory, at 500 eV and Γ. They were interpolated to 4×4×4 wavevectors, with the long-ranged forces of the Born charges. A mode's diffusivity sums its couplings to the others by the heat flux, and we gave that sum's delta function a Gaussian's standard deviation of 1.3 meV, which is four spacings of the lower half of the modes. The modes have Bose–Einstein statistics, and the structure is frozen at every temperature. Anharmonicity, the long free paths of sound waves, any electrons' heat and a film's interfaces are left out.", "known_error": "It usually reads low, and it failed its check on films. For about 55 bulk oxide glasses at room temperature, it gave a median 0.8 of the measured value, and 0.65 to 1.1 for eight in ten. About a quarter of those were measured as diffusivities, which we multiplied by our own heat capacities. For 19 oxide and nitride films the median was 0.8 too, but that range was 0.5 to 1.6, and it predicted the changes between one laboratory's films no better than assuming none. In–Zn and In–Ga–Zn oxides read 0.45 to 0.75, and no oxide of Hf or Zr could be checked. Other temperatures are nearly unchecked, and the cold values can be much lower still, as Si₃N₄'s was at 100 K.", "at_300_k_w_per_m_k": 0.737, "along_x_y_and_z_at_300_k_w_per_m_k": [0.751, 0.717, 0.743], "by_temperature_w_per_m_k": {"100 K": 0.34, "150 K": 0.487, "200 K": 0.595, "250 K": 0.676, "300 K": 0.737, "400 K": 0.818, "500 K": 0.867, "600 K": 0.898}}, "dielectric_response": {"method": "Perturbation theory in r²SCAN+rVV10 by our DFT code, on a shifted 2×2×2 mesh, with the ions' part from the harmonic modes at Γ. One soft mode can dominate that part in a cell.", "known_error": "These weren't themselves checked against measurements. In 356 oxide cells both constants were a median 2% above those of a method in VASP, whose static constant erred by about 25% against measured oxides. That one was 1.6 to 1.8 times too high for five of nine films with much La or Zr, and only 0.4 to 0.6 of the four highest measured constants, those of Nb₂O₅, SrTa₂O₆, LaLuO₃ and a bismuth borate.", "electronic_dielectric_constant": 3.23, "static_dielectric_constant": 10.3, "mean_born_charges_e": {"Al": 2.95, "Hf": 4.65, "O": -2.05, "Si": 3.44}}, "run_times": ["r²SCAN+rVV10 relaxation, perturbation theory with a field and Allen–Feldman sums in our DFT code (103 atoms): 594 s on 16 vCPUs (AMD EPYC)."]}